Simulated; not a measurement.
{"formula": "Sr3InGaSi2", "space_group": "Imm2", "property": "plasma frequency and Fermi velocity", "method": {"name": "r²SCAN", "program": "The DFT code and BoltzTraP2 26.3.1", "known_error": "In our tests on 28 metals, its plasma frequencies missed the measured ones by 13% in the median and were mostly too high, most of all in the magnets Fe and FeSn, at 1.7 and 2.6 times the measured."}, "notes": ["BoltzTraP2 interpolated the bands from 477 irreducible k-points. The sums over the Fermi surface are at 300 K, without spin–orbit coupling. The plasma frequency is Drude's, unscreened. All electrons are taken to have one mean free path λ, which isn't calculated. Correlations that make electrons heavier are left out."], "values": {"plasma_frequency_eV": 2.43, "rms_fermi_velocity_1e5_m_per_s": 4.97, "resistivity_times_mean_free_path_1e-16_ohm_m2": 42.5, "lowest_plasma_frequency_eV": 0.96, "highest_plasma_frequency_eV": 3.13, "resistivity_times_mean_free_path_along_best_axis_1e-16_ohm_m2": 24.1, "resistivity_times_mean_free_path_along_worst_axis_1e-16_ohm_m2": 298}, "structure": {"cell": {"a": 4.25, "b": 4.832, "c": 19.46}, "sites": [["Sr", "2a", 0, 0, 0], ["Sr", "2a", 0, 0, 0.3702], ["Sr", "2b", 0, 0.5, 0.6788], ["In", "2b", 0, 0.5, 0.2488], ["Ga", "2b", 0, 0.5, 0.1136], ["Si", "2a", 0, 0, 0.5446], ["Si", "2a", 0, 0, 0.8291]], "relaxed_in": "r²SCAN", "starting_structure": "a calculated one from the Open Quantum Materials Database"}, "ground_state": {"method": "r²SCAN", "program": "dft", "energy_above_hull_meV_per_atom": 42, "magnetic_order": "none"}, "notes_on_the_results": {"notes": ["The plasma frequency is 3.13 eV along a, 2.65 along b and 0.96 along c, with a root mean square of 2.43. On their own k-mesh, these sums have 0.26 states per eV and atom at the Fermi level.", "The resistivity times λ is 24.1 × 10⁻¹⁶ Ω m² along a, 38.8 along b and 298 along c, with a harmonic mean of 42.5."]}, "run_times": {"this_property": ["r²SCAN single point with band energies (7 atoms, 243 k-points, bands at 73 k-points): 31 s on 4 vCPUs (AMD EPYC).", "r²SCAN single point with band energies, 4 runs (7 atoms, 243 k-points): from 10 s (bands at 186 k-points) to 18 s (bands at 320 k-points) on 16 vCPUs (AMD EPYC), summing to 62 s.", "BoltzTraP2, band interpolation and Boltzmann transport, 3 runs (7 atoms, 3 bands): from 2 s (73 irreducible k-points) to 3 s (477 irreducible k-points) on 4 vCPUs (Intel Xeon), summing to 7 s.", "Together these used 19 vCPU-minutes."]}}